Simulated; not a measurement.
{"material": "amorphous SiO₂/largely crystalline HfO₂ with an oxide layer of 75% Dy and 25% Gd", "family": "dipole layers between amorphous silica and largely crystalline hafnia", "design": {"dopant": "Gd", "codopant": "Dy", "share": 75}, "added_cations_1e14_per_cm2": {"Dy": 5.44, "Gd": 1.81}, "method": "Learned potentials made this structure. NEP89 quenched the two films, and PET-MAD relaxed them, and then, with every mass set to 25 u, melted the middle of the stack at 5000 K, held it at 3200 K for 4.5 ps, cooled it to 1400 K in 9 ps and then to 100 K, and relaxed it. r²SCAN in VASP at 420 eV (PAW, Γ point, dipole correction) then relaxed it for up to 12 steps, towards 0.12 eV/Å. Atoms tagged 0 stayed where the potentials put them, and those tagged 2 moved as one body. A threshold shift is the vacuum step of a blank, which is the same stack with a layer of HfO₂, less this stack's. The learned potential is poor for open 4f shells, so it melted Y in place of Dy, and only the DFT relaxation tells the two apart. There Dy is trivalent, with its 4f electrons held in the core, so their levels are left out of the gap. The learned potential is poor for open 4f shells, so it melted Y in place of Gd, and only the DFT relaxation tells the two apart. There Gd is trivalent, with its 4f electrons held in the core, so their levels are left out of the gap. Our DFT code has no PAW file of Eu, Gd or Yb with 4f in the core, so VASP calculated these cells. The undoped ones are our DFT code's.", "check_against_measurements": "This method missed its check: for six elements, differences between mean shifts were 0.32 V off, where 0.25 was allowed and predicting no change gives 0.44. That supports a large change's direction, and not its size. The other quantities are unchecked. Measured with Dy alone, in other stacks: about −0.25 V from a 1 nm cap, of which an unknown share reached the interface (Van Elshocht et al., Journal of Vacuum Science and Technology B 27, 209, 2009). Measured with Gd alone, in other stacks: about −0.35 V from a cap of unknown dose, though +0.11 V without the gate's silicon overlayer (Caraveo-Frescas et al., Applied Physics Letters, 2012).", "limits": "There is no silicon channel, gate metal or fixed charge, and the layer was put at the interface by hand. The potentials have no explicit long-range electrostatics. PET-MAD's energies favour large dipoles more than r²SCAN's do, so it probably exaggerates differences between layers. The slab's free faces can set its gap. The melt's height is fixed by an assumed volume for each oxide, which the added thickness mostly repeats.", "note": "This is one small glass. Its step scatters from glass to glass by 0.6 to 1.2 V, depending on the layer, so only the mean of many is a prediction. A state's shares are of its weight inside VASP's PAW spheres, and another division would give other shares.", "caution": "Some of these results are doubtful; see the notes after them.", "zero_of_the_shifts": "The blank only adds HfO₂ to HfO₂, which should shift nothing, yet its vacuum step lies 0.26 ± 0.05 V from that of the stack with no layer, for an unknown cause. So the zero of these shifts is unsure by about that much, and those from the blank were mostly more negative than the measured ones.", "threshold_shift_of_all_cells_V": {"mean": -0.451, "standard_error": 0.075, "cells": 128, "mean_from_the_stack_with_no_layer": -0.186}, "r2SCAN": {"vacuum_step_hafnia_less_silica_eV": -0.014, "slab_gap_eV": 3.702, "highest_filled_state_shares": {"Si": 0.0, "O": 0.94, "Hf": 0.06, "Dy": 0.0, "Gd": 0.0}, "lowest_empty_state_shares": {"Si": 0.04, "O": 0.3, "Hf": 0.27, "Dy": 0.34, "Gd": 0.05}, "threshold_shift_V": -1.379, "largest_force_left_eV_per_angstrom": 0.272, "dopants": {"Dy": {"effective_coordination_number": 4.91, "oxygen_bond_angstrom": 2.242, "share_of_its_oxygens_on_Si": 0.36, "share_of_its_oxygens_on_Hf": 0.57}, "Gd": {"effective_coordination_number": 5.79, "oxygen_bond_angstrom": 2.316, "share_of_its_oxygens_on_Si": 0.36, "share_of_its_oxygens_on_Hf": 0.64}}, "Si_O_Si_bridges": 44, "oxygens_on_one_Si": 8, "O_O_bonds": 0}, "structure_from_the_learned_potentials": {"cell_angstrom": [10.5, 10.5, 29.0], "elements": "Si O O O O O O O O O Si Si O Si O O O O O Si O O Si Si Si O O Si O O O O O Si Si Si Si O O O Si O Si O O Si O Si O O O O O O O Si Si O O Si O Si Si O O Si O O O O O Si Hf Hf O Hf Hf O O O Hf O Hf O O O O O O O O O O O Hf Hf O O O O O O O O O O O Hf O O O Hf O Hf Hf O Hf O O Hf O Hf Hf O O Hf O O Hf O O Hf Hf O Hf O O O Hf O Hf O O Hf Dy Dy Dy Dy O Gd O O O O O O O Dy O O Gd Dy O O", "tags": "01001000000011111010000110011010001111010101011010101011001001100001111011121212221222222221112211222112122112121211121212221112211121211112122111111111111111111111", "positions_angstrom": [[1.001, 0.464, 6.232], [0.976, 9.424, 10.054], [0.733, 9.462, 5.605], [10.414, 1.648, 5.89], [1.946, 8.166, 12.31], [9.079, 9.995, 8.569], [3.467, 5.588, 7.444], [7.79, 6.24, 5.244], [2.524, 7.428, 5.619], [0.857, 7.606, 7.557], [3.625, 1.691, 6.696], [9.263, 5.832, 5.826], [8.637, 0.904, 12.038], [5.94, 9.56, 11.155], [6.827, 2.761, 12.785], [4.693, 6.009, 12.085], [7.302, 6.595, 11.684], [1.061, 4.887, 7.793], [0.398, 10.384, 12.341], [0.24, 6.236, 8.187], [2.949, 3.075, 7.182], [9.174, 3.035, 7.923], [0.988, 7.881, 5.954], [9.698, 5.207, 10.625], [1.924, 3.866, 10.953], [4.939, 6.402, 5.296], [7.831, 2.153, 5.866], [10.233, 1.281, 11.712], [10.378, 6.421, 9.764], [4.55, 7.909, 7.376], [4.578, 1.654, 10.257], [6.599, 3.22, 7.923], [0.977, 0.293, 7.838], [2.572, 4.368, 8.056], [7.257, 1.772, 11.641], [0.083, 10.439, 9.127], [8.179, 6.302, 13.028], [7.381, 9.17, 10.471], [10.41, 6.859, 5.234], [6.206, 0.462, 11.907], [3.802, 6.824, 6.411], [7.55, 2.328, 10.148], [9.294, 2.764, 6.3], [8.378, 4.675, 9.806], [5.089, 1.95, 6.028], [5.767, 6.874, 11.307], [5.457, 8.353, 12.11], [7.906, 3.385, 8.901], [0.353, 4.079, 10.599], [3.947, 0.714, 7.929], [2.968, 10.477, 11.718], [9.305, 6.053, 7.451], [10.342, 1.23, 10.103], [6.349, 5.993, 7.406], [2.289, 4.488, 12.398], [3.514, 1.508, 11.532], [7.565, 9.588, 8.9], [6.233, 4.165, 5.469], [8.579, 7.682, 13.843], [6.339, 5.727, 5.799], [6.504, 0.295, 8.674], [4.948, 0.519, 9.145], [1.632, 9.521, 11.568], [2.498, 0.951, 5.784], [7.126, 8.416, 7.881], [6.422, 2.822, 6.336], [9.533, 4.225, 5.574], [2.807, 4.334, 9.656], [5.646, 7.025, 9.7], [2.178, 2.265, 11.017], [4.798, 9.635, 9.998], [5.906, 7.376, 8.111], [1.789, 8.313, 19.488], [7.24, 0.75, 17.875], [7.083, 9.566, 20.004], [8.775, 7.08, 23.337], [7.231, 5.722, 18.568], [1.771, 8.334, 21.753], [3.454, 9.438, 20.144], [1.774, 0.359, 21.948], [3.524, 9.746, 22.237], [5.274, 8.334, 21.755], [7.407, 4.24, 15.776], [0.027, 5.93, 23.761], [3.524, 3.123, 23.708], [8.774, 5.607, 21.951], [0.024, 8.37, 23.71], [5.272, 3.083, 21.751], [7.02, 3.122, 23.707], [7.023, 8.372, 23.712], [3.525, 0.683, 23.761], [5.566, 4.514, 17.968], [1.095, 2.754, 18.102], [8.169, 9.406, 17.513], [3.524, 4.495, 22.236], [0.024, 9.744, 22.239], [0.012, 2.489, 12.667], [0.304, 8.468, 17.949], [0.024, 3.121, 23.706], [7.023, 0.682, 23.766], [1.774, 3.084, 21.752], [2.07, 0.294, 17.198], [0.146, 9.453, 20.169], [3.525, 5.932, 23.764], [4.138, 1.044, 15.774], [8.773, 8.334, 21.755], [5.276, 0.358, 21.947], [0.837, 9.53, 16.409], [7.105, 4.392, 20.129], [5.273, 5.609, 21.948], [2.311, 8.842, 15.286], [7.023, 9.745, 22.241], [10.022, 0.128, 15.436], [1.775, 7.079, 23.335], [5.177, 3.253, 19.494], [7.407, 1.961, 16.299], [5.234, 8.808, 19.493], [8.773, 0.358, 21.952], [9.495, 5.576, 12.242], [5.274, 1.83, 23.335], [8.652, 6.922, 19.184], [8.774, 1.83, 23.336], [5.273, 7.08, 23.337], [7.022, 5.933, 23.761], [3.54, 4.318, 20.14], [3.862, 9.703, 16.548], [4.087, 2.054, 18.448], [0.024, 0.682, 23.762], [1.775, 1.831, 23.335], [1.446, 2.76, 15.398], [3.33, 8.237, 17.938], [1.742, 4.404, 19.256], [7.022, 4.495, 22.236], [7.13, 10.104, 14.642], [0.025, 4.495, 22.236], [4.118, 2.139, 12.877], [6.806, 1.956, 19.405], [9.113, 1.384, 18.494], [8.949, 8.791, 19.344], [1.777, 5.609, 21.945], [8.716, 3.059, 19.609], [3.52, 8.373, 23.707], [8.773, 3.084, 21.753], [2.76, 2.391, 16.959], [7.055, 8.293, 15.895], [3.554, 7.658, 13.714], [5.858, 1.478, 14.471], [0.597, 4.021, 13.91], [3.62, 5.832, 14.826], [4.486, 4.328, 13.419], [5.666, 7.065, 18.733], [1.718, 6.389, 19.26], [10.364, 4.196, 20.075], [7.361, 5.35, 14.004], [9.318, 3.858, 15.208], [5.614, 3.591, 15.131], [4.926, 8.315, 15.482], [4.161, 6.062, 17.044], [8.419, 4.083, 17.834], [7.117, 6.145, 16.536], [10.004, 2.29, 16.578], [8.984, 9.851, 13.69], [5.541, 9.936, 17.768], [2.814, 4.45, 17.434]]}, "structure_after_r2SCAN": {"cell_angstrom": [10.5, 10.5, 29.0], "elements": "Si O O O O O O O O O Si Si O Si O O O O O Si O O Si Si Si O O Si O O O O O Si Si Si Si O O O Si O Si O O Si O Si O O O O O O O Si Si O O Si O Si Si O O Si O O O O O Si Hf Hf O Hf Hf O O O Hf O Hf O O O O O O O O O O O Hf Hf O O O O O O O O O O O Hf O O O Hf O Hf Hf O Hf O O Hf O Hf Hf O O Hf O O Hf O O Hf Hf O Hf O O O Hf O Hf O O Hf Dy Dy Dy Dy O Gd O O O O O O O Dy O O Gd Dy O O", "tags": "01001000000011111010000110011010001111010101011010101011001001100001111011121212221222222221112211222112122112121211121212221112211121211112122111111111111111111111", "positions_angstrom": [[1.001, 0.464, 6.232], [0.911, 9.334, 9.982], [0.733, 9.462, 5.605], [10.414, 1.648, 5.89], [1.797, 8.008, 12.188], [9.079, 9.995, 8.569], [3.467, 5.588, 7.444], [7.79, 6.24, 5.244], [2.524, 7.428, 5.619], [0.857, 7.606, 7.557], [3.625, 1.691, 6.696], [9.263, 5.832, 5.826], [8.606, 0.88, 12.065], [5.911, 9.445, 11.108], [6.661, 2.644, 12.702], [4.68, 5.847, 11.998], [7.27, 6.484, 11.618], [1.061, 4.887, 7.793], [0.34, 10.282, 12.279], [0.24, 6.236, 8.187], [2.949, 3.075, 7.182], [9.174, 3.035, 7.923], [0.988, 7.881, 5.954], [9.716, 5.14, 10.575], [1.899, 3.777, 10.889], [4.939, 6.402, 5.296], [7.831, 2.153, 5.866], [10.209, 1.219, 11.722], [10.378, 6.402, 9.763], [4.55, 7.909, 7.376], [4.572, 1.562, 10.27], [6.599, 3.22, 7.923], [0.977, 0.293, 7.838], [2.572, 4.368, 8.056], [7.229, 1.69, 11.594], [0.072, 10.422, 9.115], [8.109, 6.026, 12.934], [7.392, 9.107, 10.456], [10.41, 6.859, 5.234], [6.203, 0.344, 11.857], [3.802, 6.824, 6.411], [7.562, 2.3, 10.13], [9.294, 2.764, 6.3], [8.36, 4.674, 9.775], [5.089, 1.95, 6.028], [5.733, 6.769, 11.26], [5.416, 8.234, 12.032], [7.906, 3.385, 8.901], [0.353, 4.011, 10.458], [3.947, 0.714, 7.929], [2.892, 10.333, 11.587], [9.305, 6.053, 7.451], [10.306, 1.181, 10.106], [6.349, 5.993, 7.406], [2.291, 4.403, 12.314], [3.43, 1.366, 11.468], [7.565, 9.588, 8.9], [6.233, 4.165, 5.469], [8.495, 7.334, 13.845], [6.339, 5.727, 5.799], [6.504, 0.295, 8.674], [4.943, 0.468, 9.132], [1.547, 9.396, 11.499], [2.498, 0.951, 5.784], [7.126, 8.416, 7.881], [6.422, 2.822, 6.336], [9.533, 4.225, 5.574], [2.832, 4.289, 9.638], [5.627, 6.972, 9.664], [2.162, 2.176, 10.894], [4.806, 9.547, 9.919], [5.906, 7.376, 8.111], [1.702, 7.763, 19.146], [7.18, 0.218, 17.549], [6.963, 9.085, 19.609], [8.651, 6.574, 22.933], [7.057, 5.245, 18.251], [1.647, 7.828, 21.348], [3.32, 8.956, 19.766], [1.65, -0.146, 21.543], [3.4, 9.24, 21.832], [5.149, 7.828, 21.35], [7.442, 3.823, 15.52], [-0.097, 5.424, 23.356], [3.399, 2.618, 23.304], [8.65, 5.102, 21.547], [-0.1, 7.864, 23.305], [5.148, 2.578, 21.347], [6.896, 2.616, 23.303], [6.899, 7.867, 23.308], [3.401, 0.177, 23.357], [5.368, 4.086, 17.726], [0.983, 2.119, 17.885], [8.137, 8.894, 17.192], [3.4, 3.989, 21.832], [-0.1, 9.239, 21.835], [0.079, 2.475, 12.561], [0.23, 7.821, 17.625], [-0.1, 2.616, 23.301], [6.899, 0.177, 23.362], [1.65, 2.579, 21.347], [1.917, -0.29, 16.896], [0.043, 8.92, 19.776], [3.4, 5.427, 23.359], [4.001, 0.531, 15.495], [8.649, 7.829, 21.35], [5.152, -0.147, 21.543], [0.655, 8.974, 16.131], [6.98, 3.869, 19.765], [5.149, 5.103, 21.544], [2.117, 8.253, 15.06], [6.899, 9.239, 21.837], [9.905, -0.366, 15.138], [1.651, 6.574, 22.93], [5.08, 2.716, 19.167], [7.404, 1.456, 15.989], [5.106, 8.345, 19.117], [8.649, -0.148, 21.548], [9.464, 5.428, 12.174], [5.15, 1.324, 22.931], [8.514, 6.385, 18.871], [8.65, 1.325, 22.932], [5.149, 6.574, 22.933], [6.898, 5.428, 23.357], [3.429, 3.763, 19.771], [3.724, 9.168, 16.196], [4.022, 1.454, 18.159], [-0.1, 0.177, 23.358], [1.651, 1.326, 22.93], [1.392, 2.158, 15.168], [3.269, 7.777, 17.633], [1.612, 3.795, 18.951], [6.898, 3.99, 21.832], [7.006, 9.702, 14.423], [-0.099, 3.99, 21.831], [4.009, 1.925, 12.847], [6.711, 1.456, 19.021], [9.005, 0.867, 18.191], [8.83, 8.239, 19.027], [1.652, 5.104, 21.54], [8.584, 2.557, 19.251], [3.396, 7.868, 23.302], [8.649, 2.578, 21.348], [2.646, 1.759, 16.73], [6.878, 7.851, 15.653], [3.324, 7.131, 13.507], [5.75, 1.079, 14.327], [0.841, 3.785, 14.007], [3.386, 5.328, 14.722], [4.682, 4.035, 13.311], [5.55, 6.613, 18.392], [1.86, 5.824, 18.777], [10.221, 3.74, 19.69], [7.217, 5.009, 13.776], [9.367, 3.513, 14.988], [5.608, 3.168, 15.066], [4.764, 7.901, 15.041], [3.802, 5.543, 16.982], [8.256, 3.592, 17.508], [7.124, 5.689, 16.269], [9.903, 1.729, 16.243], [8.812, 9.484, 13.43], [5.489, 9.375, 17.324], [2.62, 3.792, 17.126]]}, "notes_on_the_results": {"known_limit": "Where our DFT code holds a lanthanide's 4f shell in the core, it uses pslibrary's PAW files with an added f projector. That projector was set by agreement with VASP, so a repeat in VASP isn't wholly independent. "}, "run_times": ["melt and quench of 2 cells with the learned potential PET-MAD, 64 runs (164 atoms): 3,601 to 6,739 s each on 4 vCPUs (AMD EPYC).", "r²SCAN relaxation in VASP, 128 runs (164 atoms): 1,107 to 6,938 s each on 16 vCPUs (AMD EPYC, Intel Xeon).", "HSE06 single point in VASP, 4 runs (164 atoms): 1,391 to 2,169 s each on 16 vCPUs (AMD EPYC, Intel Xeon)."]}